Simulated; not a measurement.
{"formula": "LuZn", "space_group": "Pm-3m", "property": "Bader charges", "method": {"name": "r²SCAN, with Bader's analysis of the density", "program": "our DFT code", "known_error": "In our tests on over 100 crystals, our DFT code's and VASP's mean charges of an element differed by 0.01 e in the median, and by about 0.3 e at most, in perchlorates, where our DFT code's match a calculation with all the electrons."}, "notes": ["A Bader charge is not an oxidation state: in a salt it's usually smaller, and in an alloy it also counts how the atoms share the space.", "Our own script averages the atoms' charges, and gives any maximum of the density on a bond between two like atoms of a non-metal or metalloid to those atoms.", "Electrons between the atoms, as in an electride, count as an atom's unless the density has a maximum there."], "structure": {"cell": {"a": 3.46}, "sites": [["Lu", "1a", 0, 0, 0], ["Zn", "1b", 0.5, 0.5, 0.5]], "relaxed_in": "r²SCAN", "starting_structure": "a measured one from the Crystallography Open Database"}, "values": {"mean_charges_e": {"Lu": 1.41, "Zn": -1.41}, "mean_basin_volumes_Å3": {"Lu": 16.7, "Zn": 24.8}}, "ground_state": {"method": "r²SCAN", "program": "our DFT code", "energy_above_hull_meV_per_atom": 0, "magnetic_order": "none"}, "run_times": {"this_property": ["Our DFT code, r²SCAN single point with Bader charges (2 atoms, 5,324 k-points): 7 s on 4 vCPUs (AMD EPYC)."]}}